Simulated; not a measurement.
{"formula": "SrGa2Sb2O7", "space_group": "R32", "property": "surface energy and band edges", "of": {"face": "(0 0 0 1)", "termination": "half a plane of Sr, with 3 O at 1.57 Å beneath it as cut"}, "method": {"name": "r²SCAN on a slab, with HSE06 for the band edges that are marked so", "program": "dft", "known_error": "In our tests on ten faces, ionisation energies were on average 0.4 eV off in HSE06 and 0.8 in r²SCAN, and up to 1.1 and 1.7 too low (MgO), and seven faces' affinities 0.3 and 0.4 eV off on average, and up to 0.9 and 1.2; the surface energy is untested."}, "notes": ["The cut leaves half of one plane on each side, and a face that ends in a whole plane can have very different values.", "The cut breaks 11.8 Sr–O (2.58 Å) bonds per nm², for the two new faces together.", "The slab is bare and stoichiometric. A learned potential (PET-OMat) chose its cut and starting positions, from which r²SCAN relaxed it, with its middle held. A reconstruction may have been missed.", "The values leave out spin–orbit coupling.", "The remaining notes are on the crystal's structure and ground state.", "The gap in r²SCAN is typically 20 to 30% too narrow, by our tests."], "structure": {"cell": {"a": 5.422, "c": 23.914}, "sites": [["Sr", "3a", 0, 0, 0], ["Ga", "6c", 0, 0, 0.4249], ["Sb", "6c", 0, 0, 0.2232], ["O", "3b", 0, 0, 0.5], ["O", "18f", 0.0102, 0.6267, 0.9343]], "relaxed_in": "r²SCAN", "starting_structure": "a calculated one, made by putting other elements into a structure from the Materials Project or the Crystallography Open Database and relaxing it with the learned potential PET-OMat", "slab": {"atoms": 72, "thickness_A": 23.9, "surface_cell": {"a": 5.42, "b": 9.39, "gamma": 90.0}}}, "values": {"surface_energy_J_per_m2": 0.74, "ionisation_energy_eV": 4.74, "electron_affinity_eV": 1.11, "ionisation_energy_hse06_eV": 5.25, "electron_affinity_hse06_eV": 0.92, "gap_at_face_eV": 3.63, "tensile_surface_stress_averaged_over_directions_N_per_m": -2.0, "outer_atoms_move_out_from_slab_middle_A": {"Sr": -0.62}}, "ground_state": {"method": "r²SCAN", "program": "dft", "energy_above_hull_meV_per_atom": 32, "magnetic_order": "none"}, "notes_on_the_results": {"notes": ["Another cut of this face gives 0.75 J/m²."]}, "run_times": {"this_property": ["The learned potential PET-OMat, first guess at the structure, which DFT may not use (12 atoms): 10 s on 4 vCPUs (Intel Xeon).", "The learned potential PET-OMat, screening and relaxations of candidate slabs, 3 runs (at most 128 atoms): from 94 s (1 face) to 9.8 min (13 faces) on 16 vCPUs, summing to 13 min.", "r²SCAN relaxation in a fixed cell, 7 runs (6 k-points, cell with vacuum): from 20 s (60 atoms, 6 steps) to 41 s (72 atoms, 7 steps) on 16 vCPUs, summing to 3.5 min.", "r²SCAN relaxation in a fixed cell, 2 runs (6 k-points, cell with vacuum): 55 s (48 atoms, 6 steps) and 93 s (36 atoms, 9 steps) on 4 vCPUs.", "r²SCAN single point, 8 runs: from 12 s (12 atoms, 56 k-points) to 1.8 min (36 atoms, 12 k-points, cell with vacuum) on 4 vCPUs, summing to 5.2 min.", "r²SCAN single point, 9 runs (cell with vacuum): from 14 s (48 atoms, 6 k-points) to 42 s (72 atoms, 12 k-points) on 16 vCPUs (AMD EPYC), summing to 3.9 min.", "r²SCAN single point with band energies, 4 runs (cell with vacuum): from 64 s (60 atoms, 8 k-points, bands at 18 k-points) to 91 s (72 atoms, 12 k-points, bands at 18 k-points) on 16 vCPUs (AMD EPYC), summing to 4.9 min.", "r²SCAN single point with band energies, 2 runs (12 atoms, bands at 1 k-point): 7 s (36 k-points) and 8 s (32 k-points) on 4 vCPUs (AMD EPYC).", "HSE06 single point with band energies (12 atoms, 36 k-points, bands at 2 k-points): 23 s on 16 vCPUs (AMD EPYC).", "HSE06 single point, 4 runs (6 k-points, cell with vacuum): from 66 s (36 atoms) to 99 s (48 atoms) on 16 vCPUs (AMD EPYC), summing to 5.5 min.", "Together these used 8.9 vCPU-hours.", "These runs were for 5 cuts of its faces together."]}}